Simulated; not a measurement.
{"material": "amorphous Sm₀.₉Zr₀.₁O₁.₅₅ on 4H-SiC", "family": "amorphous insulators on GaN and silicon carbide", "design": {"channel": "4H-SiC", "host": "Sm", "guest": "Zr", "share": 0.1, "nitrogen": 0}, "what": "one periodic stack of partly crystallised Sm₀.₉Zr₀.₁O₁.₅₅ and 4H-SiC(0001), with two interfaces", "formula": "Sm32Zr3C120H24O66Si120", "method": "Quenched from the melt with the learned potential PET-MAD, and partly relaxed in r²SCAN (our DFT code) with the channel's inner planes held. The barriers use this stack's line-up, HSE06 edges for the channel, and dielectric-dependent PBE0 edges for the vibrating glass. The channel is two mirrored halves, whose backs are capped with hydrogen and face each other across a gap.", "check_against_measurements": {"summary": "Barriers for holes were compared with 18 photoemission values from three groups, mostly of simple oxides on GaN. A change of insulator within one group's values was 0.63 eV off, against 1.03 eV for predicting no change, but among the metal oxides alone it was hardly better than predicting no change. Barriers for electrons failed the same check (1.6 eV off, no better than no change), and oxynitrides, the interface's own dipole and the other properties are unchecked.", "properties": {"barrier for holes": {"bar": "missed, with an error in a change of 0.63 eV, where 0.5 was allowed and predicting no change gives 1.03", "least_change_taken_as_resolved": "0.65 eV"}}, "failed": {"barrier for electrons": "an error in a change of 1.63 eV, against a bar of 0.50 and 1.60 for predicting no change"}}, "known_limit": "Against 12 measured cases on GaN and SiC, ten of this method's conduction edges were within about 0.8 eV, as often high as low. MgO's was about 3 eV too low, and that of an oxide of Al and Ti 1.5 eV too high. So a change in the barrier for electrons between insulators was no better than predicting none. Where our DFT code holds a lanthanide's 4f shell in the core, it uses pslibrary's PAW files with an added f projector. That projector was set by agreement with VASP, so a repeat in VASP isn't wholly independent.", "caveats": ["The learned potential treated Sm as Y. DFT has Sm with its 4f shell in the core, so the edges leave out any 4f levels.", "By our own rule, a cell is partly crystallised if its cations' strongest Bragg peak is over half a perfect crystal's. Glassy ones have 0.15 to 0.4 of it, and some lie between.", "The hybrid's gaps of these glasses can miss those of real films by about 2 eV either way. Silica's is 9.9 eV against a measured 8.9 (Afanas'ev and Stesmans, 2000), and MgO's barriers on GaN are 2.3 eV for holes and 0.1 for electrons, against a measured 1.2 and 2.8 (Supardan and colleagues, 2019)."], "caution": "Some of these results are doubtful; see the notes after them.", "quench_ps": 13.8, "partly_crystallised": true, "strongest_bragg_peak_of_the_cations": 0.763, "barriers_ev": {"electrons": -0.235, "holes": 2.371}, "r2scan_gap_at_one_k_point_ev": 1.645, "largest_force_left_ev_angstrom": 0.579, "structure_from_learned_potential": {"lattice_angstrom": [[9.228, 5.328, 0.0], [-9.228, 5.328, 0.0], [0.0, 0.0, 45.287]], "sites_fractional": [["Si", 0.0009, 0.5012, 0.5967], ["Si", 0.1666, 0.8327, 0.6049], ["Si", 0.0016, 0.9995, 0.607], ["Si", 0.1722, 0.3336, 0.6076], ["Si", 0.3378, 0.6663, 0.6055], ["Si", 0.3407, 0.1664, 0.6049], ["Si", 0.5016, 0.498, 0.6055], ["Si", 0.667, 0.8352, 0.6048], ["Si", 0.4997, 0.0007, 0.6054], ["Si", 0.6689, 0.3337, 0.6061], ["Si", 0.8307, 0.6693, 0.6058], ["Si", 0.832, 0.1681, 0.6068], ["C", 0.17, 0.6671, 0.591], ["C", 0.3327, 0.9974, 0.5906], ["C", 0.169, 0.1664, 0.5927], ["C", 0.3336, 0.4986, 0.5917], ["C", 0.5002, 0.8339, 0.591], ["C", 0.504, 0.3341, 0.5908], ["C", 0.666, 0.6675, 0.5909], ["C", 0.8364, 0.0028, 0.5922], ["C", 0.6678, 0.1671, 0.5915], ["C", 0.8342, 0.5025, 0.5913], ["C", 0.0002, 0.8339, 0.5917], ["C", 0.0025, 0.3332, 0.5925], ["Si", 0.1681, 0.6675, 0.5487], ["Si", 0.3332, 0.9999, 0.5495], ["Si", 0.1672, 0.1666, 0.5504], ["Si", 0.3336, 0.4994, 0.55], ["Si", 0.5002, 0.8334, 0.5496], ["Si", 0.5005, 0.3332, 0.5497], ["Si", 0.6663, 0.667, 0.5497], ["Si", 0.8338, 0.0003, 0.5502], ["Si", 0.6663, 0.1661, 0.5499], ["Si", 0.8324, 0.5004, 0.5489], ["Si", 0.9999, 0.8344, 0.5499], ["Si", 0.0005, 0.3323, 0.5493], ["C", 0.1667, 0.5, 0.5357], ["C", 0.3333, 0.8333, 0.5357], ["C", 0.1667, 1.0, 0.5357], ["C", 0.3333, 0.3333, 0.5357], ["C", 0.5, 0.6667, 0.5357], ["C", 0.5, 0.1667, 0.5357], ["C", 0.6667, 0.5, 0.5357], ["C", 0.8333, 0.8333, 0.5357], ["C", 0.6667, 1.0, 0.5357], ["C", 0.8333, 0.3333, 0.5357], ["C", 0.0, 0.6667, 0.5357], ["C", 0.0, 0.1667, 0.5357], ["Si", 0.1667, 0.5, 0.4939], ["Si", 0.3333, 0.8333, 0.4939], ["Si", 0.1667, 1.0, 0.4939], ["Si", 0.3333, 0.3333, 0.4939], ["Si", 0.5, 0.6667, 0.4939], ["Si", 0.5, 0.1667, 0.4939], ["Si", 0.6667, 0.5, 0.4939], ["Si", 0.8333, 0.8333, 0.4939], ["Si", 0.6667, 1.0, 0.4939], ["Si", 0.8333, 0.3333, 0.4939], ["Si", 0.0, 0.6667, 0.4939], ["Si", 0.0, 0.1667, 0.4939], ["C", 0.1667, 0.6667, 0.48], ["C", 0.3333, 0.0, 0.48], ["C", 0.1667, 0.1667, 0.48], ["C", 0.3333, 0.5, 0.48], ["C", 0.5, 0.8333, 0.48], ["C", 0.5, 0.3333, 0.48], ["C", 0.6667, 0.6667, 0.48], ["C", 0.8333, 0.0, 0.48], ["C", 0.6667, 0.1667, 0.48], ["C", 0.8333, 0.5, 0.48], ["C", 0.0, 0.8333, 0.48], ["C", 0.0, 0.3333, 0.48], ["Si", 0.1667, 0.6667, 0.4383], ["Si", 0.3333, 0.0, 0.4383], ["Si", 0.1667, 0.1667, 0.4383], ["Si", 0.3333, 0.5, 0.4383], ["Si", 0.5, 0.8333, 0.4383], ["Si", 0.5, 0.3333, 0.4383], ["Si", 0.6667, 0.6667, 0.4383], ["Si", 0.8333, 0.0, 0.4383], ["Si", 0.6667, 0.1667, 0.4383], ["Si", 0.8333, 0.5, 0.4383], ["Si", 0.0, 0.8333, 0.4383], ["Si", 0.0, 0.3333, 0.4383], ["C", 1.0, 0.5, 0.4246], ["C", 0.1667, 0.8333, 0.4246], ["C", 0.0, 0.0, 0.4246], ["C", 0.1667, 0.3333, 0.4246], ["C", 0.3333, 0.6667, 0.4246], ["C", 0.3333, 0.1667, 0.4246], ["C", 0.5, 0.5, 0.4246], ["C", 0.6667, 0.8333, 0.4246], ["C", 0.5, 1.0, 0.4246], ["C", 0.6667, 0.3333, 0.4246], ["C", 0.8333, 0.6667, 0.4246], ["C", 0.8333, 0.1667, 0.4246], ["Si", 1.0, 0.5, 0.3827], ["Si", 0.1667, 0.8333, 0.3827], ["Si", 0.0, 0.0, 0.3827], ["Si", 0.1667, 0.3333, 0.3827], ["Si", 0.3333, 0.6667, 0.3827], ["Si", 0.3333, 0.1667, 0.3827], ["Si", 0.5, 0.5, 0.3827], ["Si", 0.6667, 0.8333, 0.3827], ["Si", 0.5, 1.0, 0.3827], ["Si", 0.6667, 0.3333, 0.3827], ["Si", 0.8333, 0.6667, 0.3827], ["Si", 0.8333, 0.1667, 0.3827], ["C", 0.1667, 0.6667, 0.3688], ["C", 0.3333, 0.0, 0.3688], ["C", 0.1667, 0.1667, 0.3688], ["C", 0.3333, 0.5, 0.3688], ["C", 0.5, 0.8333, 0.3688], ["C", 0.5, 0.3333, 0.3688], ["C", 0.6667, 0.6667, 0.3688], ["C", 0.8333, 0.0, 0.3688], ["C", 0.6667, 0.1667, 0.3688], ["C", 0.8333, 0.5, 0.3688], ["C", 0.0, 0.8333, 0.3688], ["C", 0.0, 0.3333, 0.3688], ["H", 0.1667, 0.6667, 0.3452], ["H", 0.3333, 0.0, 0.3452], ["H", 0.1667, 0.1667, 0.3452], ["H", 0.3333, 0.5, 0.3452], ["H", 0.5, 0.8333, 0.3452], ["H", 0.5, 0.3333, 0.3452], ["H", 0.6667, 0.6667, 0.3452], ["H", 0.8333, 0.0, 0.3452], ["H", 0.6667, 0.1667, 0.3452], ["H", 0.8333, 0.5, 0.3452], ["H", 0.0, 0.8333, 0.3452], ["H", 0.0, 0.3333, 0.3452], ["Si", 0.9982, 0.4984, 0.0], ["Si", 0.1678, 0.8284, 0.9996], ["Si", 0.9997, 0.0015, 0.9985], ["Si", 0.1705, 0.3353, 0.9998], ["Si", 0.3338, 0.6647, 0.0009], ["Si", 0.3268, 0.157, 0.9998], ["Si", 0.4996, 0.4998, 0.9987], ["Si", 0.6681, 0.8396, 0.9998], ["Si", 0.4966, 0.9958, 0.9993], ["Si", 0.6608, 0.329, 0.0004], ["Si", 0.8322, 0.6704, 0.9993], ["Si", 0.8381, 0.1705, 0.0011], ["C", 0.1655, 0.6633, 0.014], ["C", 0.3315, 0.9956, 0.0141], ["C", 0.1655, 0.1654, 0.0135], ["C", 0.336, 0.4999, 0.014], ["C", 0.4991, 0.8327, 0.0142], ["C", 0.4946, 0.3302, 0.0129], ["C", 0.6647, 0.6679, 0.013], ["C", 0.8357, 0.0021, 0.0139], ["C", 0.666, 0.1649, 0.0135], ["C", 0.8301, 0.4992, 0.013], ["C", 0.0018, 0.8347, 0.0127], ["C", 0.0034, 0.3359, 0.0143], ["Si", 0.1664, 0.6662, 0.0557], ["Si", 0.3329, 0.9991, 0.0556], ["Si", 0.1662, 0.1662, 0.0553], ["Si", 0.3342, 0.4999, 0.0556], ["Si", 0.4999, 0.8334, 0.0556], ["Si", 0.4987, 0.333, 0.0552], ["Si", 0.6659, 0.6667, 0.0551], ["Si", 0.834, 0.0003, 0.0555], ["Si", 0.6664, 0.1662, 0.0554], ["Si", 0.8328, 0.4999, 0.0552], ["Si", 0.0005, 0.834, 0.055], ["Si", 0.0008, 0.334, 0.0557], ["C", 0.1667, 0.5, 0.0694], ["C", 0.3333, 0.8333, 0.0694], ["C", 0.1667, 1.0, 0.0694], ["C", 0.3333, 0.3333, 0.0694], ["C", 0.5, 0.6667, 0.0694], ["C", 0.5, 0.1667, 0.0694], ["C", 0.6667, 0.5, 0.0694], ["C", 0.8333, 0.8333, 0.0694], ["C", 0.6667, 1.0, 0.0694], ["C", 0.8333, 0.3333, 0.0694], ["C", 0.0, 0.6667, 0.0694], ["C", 0.0, 0.1667, 0.0694], ["Si", 0.1667, 0.5, 0.1112], ["Si", 0.3333, 0.8333, 0.1112], ["Si", 0.1667, 1.0, 0.1112], ["Si", 0.3333, 0.3333, 0.1112], ["Si", 0.5, 0.6667, 0.1112], ["Si", 0.5, 0.1667, 0.1112], ["Si", 0.6667, 0.5, 0.1112], ["Si", 0.8333, 0.8333, 0.1112], ["Si", 0.6667, 1.0, 0.1112], ["Si", 0.8333, 0.3333, 0.1112], ["Si", 0.0, 0.6667, 0.1112], ["Si", 0.0, 0.1667, 0.1112], ["C", 0.1667, 0.6667, 0.1251], ["C", 0.3333, 0.0, 0.1251], ["C", 0.1667, 0.1667, 0.1251], ["C", 0.3333, 0.5, 0.1251], ["C", 0.5, 0.8333, 0.1251], ["C", 0.5, 0.3333, 0.1251], ["C", 0.6667, 0.6667, 0.1251], ["C", 0.8333, 0.0, 0.1251], ["C", 0.6667, 0.1667, 0.1251], ["C", 0.8333, 0.5, 0.1251], ["C", 0.0, 0.8333, 0.1251], ["C", 0.0, 0.3333, 0.1251], ["Si", 0.1667, 0.6667, 0.1668], ["Si", 0.3333, 0.0, 0.1668], ["Si", 0.1667, 0.1667, 0.1668], ["Si", 0.3333, 0.5, 0.1668], ["Si", 0.5, 0.8333, 0.1668], ["Si", 0.5, 0.3333, 0.1668], ["Si", 0.6667, 0.6667, 0.1668], ["Si", 0.8333, 0.0, 0.1668], ["Si", 0.6667, 0.1667, 0.1668], ["Si", 0.8333, 0.5, 0.1668], ["Si", 0.0, 0.8333, 0.1668], ["Si", 0.0, 0.3333, 0.1668], ["C", 1.0, 0.5, 0.1806], ["C", 0.1667, 0.8333, 0.1806], ["C", 0.0, 0.0, 0.1806], ["C", 0.1667, 0.3333, 0.1806], ["C", 0.3333, 0.6667, 0.1806], ["C", 0.3333, 0.1667, 0.1806], ["C", 0.5, 0.5, 0.1806], ["C", 0.6667, 0.8333, 0.1806], ["C", 0.5, 1.0, 0.1806], ["C", 0.6667, 0.3333, 0.1806], ["C", 0.8333, 0.6667, 0.1806], ["C", 0.8333, 0.1667, 0.1806], ["Si", 1.0, 0.5, 0.2224], ["Si", 0.1667, 0.8333, 0.2224], ["Si", 0.0, 0.0, 0.2224], ["Si", 0.1667, 0.3333, 0.2224], ["Si", 0.3333, 0.6667, 0.2224], ["Si", 0.3333, 0.1667, 0.2224], ["Si", 0.5, 0.5, 0.2224], ["Si", 0.6667, 0.8333, 0.2224], ["Si", 0.5, 1.0, 0.2224], ["Si", 0.6667, 0.3333, 0.2224], ["Si", 0.8333, 0.6667, 0.2224], ["Si", 0.8333, 0.1667, 0.2224], ["C", 0.1667, 0.6667, 0.2363], ["C", 0.3333, 0.0, 0.2363], ["C", 0.1667, 0.1667, 0.2363], ["C", 0.3333, 0.5, 0.2363], ["C", 0.5, 0.8333, 0.2363], ["C", 0.5, 0.3333, 0.2363], ["C", 0.6667, 0.6667, 0.2363], ["C", 0.8333, 0.0, 0.2363], ["C", 0.6667, 0.1667, 0.2363], ["C", 0.8333, 0.5, 0.2363], ["C", 0.0, 0.8333, 0.2363], ["C", 0.0, 0.3333, 0.2363], ["H", 0.1667, 0.6667, 0.2599], ["H", 0.3333, 0.0, 0.2599], ["H", 0.1667, 0.1667, 0.2599], ["H", 0.3333, 0.5, 0.2599], ["H", 0.5, 0.8333, 0.2599], ["H", 0.5, 0.3333, 0.2599], ["H", 0.6667, 0.6667, 0.2599], ["H", 0.8333, 0.0, 0.2599], ["H", 0.6667, 0.1667, 0.2599], ["H", 0.8333, 0.5, 0.2599], ["H", 0.0, 0.8333, 0.2599], ["H", 0.0, 0.3333, 0.2599], ["O", 0.412, 0.2728, 0.6985], ["O", 0.6484, 0.7063, 0.8967], ["O", 0.3409, 0.6707, 0.6415], ["Sm", 0.855, 0.2584, 0.7964], ["Sm", 0.1172, 0.9336, 0.9327], ["O", 0.5214, 0.8037, 0.7586], ["O", 0.2298, 0.1223, 0.8185], ["O", 0.8994, 0.4763, 0.7838], ["O", 0.9937, 0.5007, 0.9635], ["O", 0.6325, 0.1057, 0.7935], ["O", 0.1932, 0.1556, 0.9123], ["O", 0.8528, 0.1845, 0.9649], ["O", 0.1314, 0.6339, 0.8525], ["Sm", 0.6603, 0.3124, 0.8641], ["O", 0.7209, 0.8164, 0.6989], ["O", 0.1786, 0.3402, 0.9641], ["O", 0.2491, 0.3958, 0.852], ["O", 0.681, 0.3092, 0.91], ["Sm", 0.2992, 0.3621, 0.8028], ["Sm", 0.9836, 0.7441, 0.6742], ["O", 0.0388, 0.1766, 0.6987], ["Sm", 0.8321, 0.0138, 0.6713], ["Zr", 0.0498, 0.2113, 0.7446], ["O", 0.8393, 0.1762, 0.6426], ["O", 0.0727, 0.4152, 0.731], ["Sm", 0.1772, 0.6406, 0.9316], ["O", 0.9959, 0.6795, 0.9105], ["O", 0.1978, 0.9404, 0.6924], ["Sm", 0.5157, 0.5473, 0.8637], ["Zr", 0.5115, 0.7634, 0.8031], ["Zr", 0.0863, 0.4316, 0.8634], ["Sm", 0.9922, 0.9755, 0.8065], ["Sm", 0.4405, 0.3036, 0.934], ["Sm", 0.3403, 0.8412, 0.6723], ["O", 0.8385, 0.144, 0.75], ["O", 0.5266, 0.9985, 0.6983], ["O", 0.5163, 0.5772, 0.8164], ["O", 0.0245, 0.9977, 0.755], ["O", 0.5138, 0.3357, 0.796], ["O", 0.8834, 0.3176, 0.8463], ["O", 0.2946, 0.5826, 0.7943], ["Sm", 0.9039, 0.504, 0.7331], ["O", 0.6697, 0.8566, 0.9641], ["O", 0.4944, 0.9935, 0.9635], ["Sm", 0.2627, 0.1365, 0.8671], ["O", 0.492, 0.0022, 0.6411], ["O", 0.6798, 0.3005, 0.7232], ["O", 0.375, 0.7366, 0.9037], ["Sm", 0.5318, 0.6594, 0.6706], ["O", 0.1625, 0.8128, 0.6404], ["Sm", 0.4277, 0.0946, 0.8037], ["Sm", 0.4975, 0.3291, 0.7433], ["O", 0.4999, 0.4979, 0.6409], ["O", 0.9532, 0.9363, 0.8565], ["O", 0.1993, 0.9163, 0.8828], ["Sm", 0.2992, 0.5972, 0.745], ["O", 0.3151, 0.1334, 0.9635], ["O", 0.4641, 0.104, 0.8543], ["O", 0.1718, 0.3295, 0.6438], ["O", 0.6825, 0.3412, 0.6411], ["Sm", 0.7813, 0.792, 0.7431], ["O", 0.0011, 0.9962, 0.6441], ["O", 0.2838, 0.357, 0.7533], ["O", 0.6467, 0.3207, 0.9639], ["O", 0.1711, 0.7106, 0.7525], ["O", 0.804, 0.0803, 0.9061], ["O", 0.1732, 0.8163, 0.9631], ["Sm", 0.7177, 0.5688, 0.8006], ["O", 0.4645, 0.342, 0.884], ["O", 0.9384, 0.7297, 0.7234], ["O", 0.0085, 0.558, 0.6856], ["Sm", 0.5985, 0.0509, 0.7436], ["O", 0.3545, 0.8492, 0.8136], ["Sm", 0.1182, 0.438, 0.6816], ["Sm", 0.3647, 0.8565, 0.8634], ["O", 0.0443, 0.2217, 0.7937], ["O", 0.9968, 0.7663, 0.8124], ["Sm", 0.5212, 0.7002, 0.9362], ["Sm", 0.9801, 0.7384, 0.8632], ["Sm", 0.6729, 0.1288, 0.9371], ["O", 0.8237, 0.6686, 0.641], ["O", 0.4993, 0.4987, 0.9609], ["Sm", 0.1306, 0.6668, 0.8002], ["O", 0.003, 0.0097, 0.9618], ["O", 0.8297, 0.677, 0.9635], ["O", 0.5602, 0.8314, 0.8472], ["O", 0.7505, 0.8125, 0.794], ["Sm", 0.5581, 0.2074, 0.6762], ["Sm", 0.1668, 0.9083, 0.739], ["Sm", 0.0255, 0.2033, 0.9325], ["O", 0.6656, 0.842, 0.6409], ["Sm", 0.2144, 0.1567, 0.6734], ["O", 0.334, 0.6588, 0.9647], ["Sm", 0.7554, 0.9158, 0.8747], ["Sm", 0.8263, 0.5126, 0.9379], ["O", 0.3353, 0.6208, 0.697], ["O", 0.6746, 0.5597, 0.7527], ["O", 0.3934, 0.0757, 0.755], ["O", 0.7326, 0.5418, 0.8513], ["O", 0.0768, 0.418, 0.9061], ["O", 0.3578, 0.1645, 0.6403]]}, "structure_after_r2scan": {"lattice_angstrom": [[9.228, 5.328, 0.0], [-9.228, 5.328, 0.0], [0.0, 0.0, 45.287]], "sites_fractional": [["Si", 0.9982, 0.5006, 0.5967], ["Si", 0.1644, 0.8333, 0.6048], ["Si", 0.9985, 0.998, 0.6074], ["Si", 0.1689, 0.3318, 0.6054], ["Si", 0.3281, 0.661, 0.6046], ["Si", 0.3393, 0.1656, 0.6039], ["Si", 0.4954, 0.4947, 0.6034], ["Si", 0.661, 0.8313, 0.6055], ["Si", 0.4969, 0.9993, 0.6043], ["Si", 0.6673, 0.3343, 0.6046], ["Si", 0.8257, 0.6661, 0.6061], ["Si", 0.8305, 0.1692, 0.6058], ["C", 0.1652, 0.6672, 0.5902], ["C", 0.3307, 0.9967, 0.5901], ["C", 0.1666, 0.164, 0.5923], ["C", 0.3298, 0.4975, 0.5903], ["C", 0.4955, 0.8307, 0.5914], ["C", 0.5017, 0.3326, 0.5897], ["C", 0.6626, 0.666, 0.5909], ["C", 0.8321, 0.0003, 0.5928], ["C", 0.6652, 0.1663, 0.5909], ["C", 0.8323, 0.5025, 0.5908], ["C", 0.9962, 0.8319, 0.5922], ["C", 0.0004, 0.3331, 0.5914], ["Si", 0.167, 0.6674, 0.5484], ["Si", 0.3327, 0.9995, 0.5492], ["Si", 0.1668, 0.1658, 0.5501], ["Si", 0.333, 0.4995, 0.5493], ["Si", 0.4994, 0.8326, 0.5498], ["Si", 0.5002, 0.3327, 0.5491], ["Si", 0.6661, 0.6671, 0.5497], ["Si", 0.8328, 0.9996, 0.5504], ["Si", 0.6658, 0.1659, 0.5496], ["Si", 0.8325, 0.5008, 0.5486], ["Si", 0.9991, 0.8338, 0.5502], ["Si", 0.0002, 0.3328, 0.5488], ["C", 0.1667, 0.5, 0.5357], ["C", 0.3333, 0.8333, 0.5357], ["C", 0.1667, 1.0, 0.5357], ["C", 0.3333, 0.3333, 0.5357], ["C", 0.5, 0.6667, 0.5357], ["C", 0.5, 0.1667, 0.5357], ["C", 0.6667, 0.5, 0.5357], ["C", 0.8333, 0.8333, 0.5357], ["C", 0.6667, 1.0, 0.5357], ["C", 0.8333, 0.3333, 0.5357], ["C", 0.0, 0.6667, 0.5357], ["C", 0.0, 0.1667, 0.5357], ["Si", 0.1667, 0.5, 0.4939], ["Si", 0.3333, 0.8333, 0.4939], ["Si", 0.1667, 1.0, 0.4939], ["Si", 0.3333, 0.3333, 0.4939], ["Si", 0.5, 0.6667, 0.4939], ["Si", 0.5, 0.1667, 0.4939], ["Si", 0.6667, 0.5, 0.4939], ["Si", 0.8333, 0.8333, 0.4939], ["Si", 0.6667, 1.0, 0.4939], ["Si", 0.8333, 0.3333, 0.4939], ["Si", 0.0, 0.6667, 0.4939], ["Si", 0.0, 0.1667, 0.4939], ["C", 0.1667, 0.6667, 0.48], ["C", 0.3333, 0.0, 0.48], ["C", 0.1667, 0.1667, 0.48], ["C", 0.3333, 0.5, 0.48], ["C", 0.5, 0.8333, 0.48], ["C", 0.5, 0.3333, 0.48], ["C", 0.6667, 0.6667, 0.48], ["C", 0.8333, 0.0, 0.48], ["C", 0.6667, 0.1667, 0.48], ["C", 0.8333, 0.5, 0.48], ["C", 0.0, 0.8333, 0.48], ["C", 0.0, 0.3333, 0.48], ["Si", 0.1667, 0.6667, 0.4383], ["Si", 0.3333, 0.0, 0.4383], ["Si", 0.1667, 0.1667, 0.4383], ["Si", 0.3333, 0.5, 0.4383], ["Si", 0.5, 0.8333, 0.4383], ["Si", 0.5, 0.3333, 0.4383], ["Si", 0.6667, 0.6667, 0.4383], ["Si", 0.8333, 0.0, 0.4383], ["Si", 0.6667, 0.1667, 0.4383], ["Si", 0.8333, 0.5, 0.4383], ["Si", 0.0, 0.8333, 0.4383], ["Si", 0.0, 0.3333, 0.4383], ["C", 1.0, 0.5, 0.4246], ["C", 0.1667, 0.8333, 0.4246], ["C", 0.0, 0.0, 0.4246], ["C", 0.1667, 0.3333, 0.4246], ["C", 0.3333, 0.6667, 0.4246], ["C", 0.3333, 0.1667, 0.4246], ["C", 0.5, 0.5, 0.4246], ["C", 0.6667, 0.8333, 0.4246], ["C", 0.5, 1.0, 0.4246], ["C", 0.6667, 0.3333, 0.4246], ["C", 0.8333, 0.6667, 0.4246], ["C", 0.8333, 0.1667, 0.4246], ["Si", 1.0, 0.5, 0.3827], ["Si", 0.1667, 0.8333, 0.3827], ["Si", 0.0, 0.0, 0.3827], ["Si", 0.1667, 0.3333, 0.3827], ["Si", 0.3333, 0.6667, 0.3827], ["Si", 0.3333, 0.1667, 0.3827], ["Si", 0.5, 0.5, 0.3827], ["Si", 0.6667, 0.8333, 0.3827], ["Si", 0.5, 1.0, 0.3827], ["Si", 0.6667, 0.3333, 0.3827], ["Si", 0.8333, 0.6667, 0.3827], ["Si", 0.8333, 0.1667, 0.3827], ["C", 0.1667, 0.6667, 0.3688], ["C", 0.3333, 0.0, 0.3688], ["C", 0.1667, 0.1667, 0.3688], ["C", 0.3333, 0.5, 0.3688], ["C", 0.5, 0.8333, 0.3688], ["C", 0.5, 0.3333, 0.3688], ["C", 0.6667, 0.6667, 0.3688], ["C", 0.8333, 0.0, 0.3688], ["C", 0.6667, 0.1667, 0.3688], ["C", 0.8333, 0.5, 0.3688], ["C", 0.0, 0.8333, 0.3688], ["C", 0.0, 0.3333, 0.3688], ["H", 0.1667, 0.6667, 0.3452], ["H", 0.3333, 0.0, 0.3452], ["H", 0.1667, 0.1667, 0.3452], ["H", 0.3333, 0.5, 0.3452], ["H", 0.5, 0.8333, 0.3452], ["H", 0.5, 0.3333, 0.3452], ["H", 0.6667, 0.6667, 0.3452], ["H", 0.8333, 0.0, 0.3452], ["H", 0.6667, 0.1667, 0.3452], ["H", 0.8333, 0.5, 0.3452], ["H", 0.0, 0.8333, 0.3452], ["H", 0.0, 0.3333, 0.3452], ["Si", 0.0007, 0.4995, 0.0008], ["Si", 0.1693, 0.829, 0.0009], ["Si", 0.0001, 0.0039, 0.9996], ["Si", 0.1718, 0.338, 0.0005], ["Si", 0.3396, 0.667, 0.0015], ["Si", 0.3272, 0.1578, 0.0005], ["Si", 0.5009, 0.4998, 0.9999], ["Si", 0.6698, 0.844, 0.001], ["Si", 0.4944, 0.9948, 0.0002], ["Si", 0.662, 0.3293, 0.0013], ["Si", 0.8327, 0.6731, 0.9995], ["Si", 0.838, 0.1713, 0.0019], ["C", 0.1688, 0.6639, 0.0144], ["C", 0.3315, 0.9967, 0.0149], ["C", 0.1666, 0.1677, 0.014], ["C", 0.3376, 0.5008, 0.0147], ["C", 0.5008, 0.8348, 0.0152], ["C", 0.4958, 0.3305, 0.0135], ["C", 0.6659, 0.6702, 0.0132], ["C", 0.837, 0.0042, 0.0149], ["C", 0.6655, 0.1644, 0.014], ["C", 0.8317, 0.5015, 0.013], ["C", 0.0025, 0.8358, 0.013], ["C", 0.0036, 0.3364, 0.0148], ["Si", 0.1671, 0.666, 0.0558], ["Si", 0.3329, 0.9993, 0.0559], ["Si", 0.1664, 0.1666, 0.0554], ["Si", 0.3343, 0.5, 0.0558], ["Si", 0.5, 0.8337, 0.056], ["Si", 0.4986, 0.3327, 0.0555], ["Si", 0.666, 0.6671, 0.0553], ["Si", 0.8342, 0.0008, 0.056], ["Si", 0.6661, 0.1657, 0.0556], ["Si", 0.833, 0.5004, 0.0552], ["Si", 0.0005, 0.8341, 0.0552], ["Si", 0.0009, 0.334, 0.0559], ["C", 0.1667, 0.5, 0.0694], ["C", 0.3333, 0.8333, 0.0694], ["C", 0.1667, 1.0, 0.0694], ["C", 0.3333, 0.3333, 0.0694], ["C", 0.5, 0.6667, 0.0694], ["C", 0.5, 0.1667, 0.0694], ["C", 0.6667, 0.5, 0.0694], ["C", 0.8333, 0.8333, 0.0694], ["C", 0.6667, 1.0, 0.0694], ["C", 0.8333, 0.3333, 0.0694], ["C", 0.0, 0.6667, 0.0694], ["C", 0.0, 0.1667, 0.0694], ["Si", 0.1667, 0.5, 0.1112], ["Si", 0.3333, 0.8333, 0.1112], ["Si", 0.1667, 1.0, 0.1112], ["Si", 0.3333, 0.3333, 0.1112], ["Si", 0.5, 0.6667, 0.1112], ["Si", 0.5, 0.1667, 0.1112], ["Si", 0.6667, 0.5, 0.1112], ["Si", 0.8333, 0.8333, 0.1112], ["Si", 0.6667, 1.0, 0.1112], ["Si", 0.8333, 0.3333, 0.1112], ["Si", 0.0, 0.6667, 0.1112], ["Si", 0.0, 0.1667, 0.1112], ["C", 0.1667, 0.6667, 0.1251], ["C", 0.3333, 0.0, 0.1251], ["C", 0.1667, 0.1667, 0.1251], ["C", 0.3333, 0.5, 0.1251], ["C", 0.5, 0.8333, 0.1251], ["C", 0.5, 0.3333, 0.1251], ["C", 0.6667, 0.6667, 0.1251], ["C", 0.8333, 0.0, 0.1251], ["C", 0.6667, 0.1667, 0.1251], ["C", 0.8333, 0.5, 0.1251], ["C", 0.0, 0.8333, 0.1251], ["C", 0.0, 0.3333, 0.1251], ["Si", 0.1667, 0.6667, 0.1668], ["Si", 0.3333, 0.0, 0.1668], ["Si", 0.1667, 0.1667, 0.1668], ["Si", 0.3333, 0.5, 0.1668], ["Si", 0.5, 0.8333, 0.1668], ["Si", 0.5, 0.3333, 0.1668], ["Si", 0.6667, 0.6667, 0.1668], ["Si", 0.8333, 0.0, 0.1668], ["Si", 0.6667, 0.1667, 0.1668], ["Si", 0.8333, 0.5, 0.1668], ["Si", 0.0, 0.8333, 0.1668], ["Si", 0.0, 0.3333, 0.1668], ["C", 1.0, 0.5, 0.1806], ["C", 0.1667, 0.8333, 0.1806], ["C", 0.0, 0.0, 0.1806], ["C", 0.1667, 0.3333, 0.1806], ["C", 0.3333, 0.6667, 0.1806], ["C", 0.3333, 0.1667, 0.1806], ["C", 0.5, 0.5, 0.1806], ["C", 0.6667, 0.8333, 0.1806], ["C", 0.5, 1.0, 0.1806], ["C", 0.6667, 0.3333, 0.1806], ["C", 0.8333, 0.6667, 0.1806], ["C", 0.8333, 0.1667, 0.1806], ["Si", 1.0, 0.5, 0.2224], ["Si", 0.1667, 0.8333, 0.2224], ["Si", 0.0, 0.0, 0.2224], ["Si", 0.1667, 0.3333, 0.2224], ["Si", 0.3333, 0.6667, 0.2224], ["Si", 0.3333, 0.1667, 0.2224], ["Si", 0.5, 0.5, 0.2224], ["Si", 0.6667, 0.8333, 0.2224], ["Si", 0.5, 1.0, 0.2224], ["Si", 0.6667, 0.3333, 0.2224], ["Si", 0.8333, 0.6667, 0.2224], ["Si", 0.8333, 0.1667, 0.2224], ["C", 0.1667, 0.6667, 0.2363], ["C", 0.3333, 0.0, 0.2363], ["C", 0.1667, 0.1667, 0.2363], ["C", 0.3333, 0.5, 0.2363], ["C", 0.5, 0.8333, 0.2363], ["C", 0.5, 0.3333, 0.2363], ["C", 0.6667, 0.6667, 0.2363], ["C", 0.8333, 0.0, 0.2363], ["C", 0.6667, 0.1667, 0.2363], ["C", 0.8333, 0.5, 0.2363], ["C", 0.0, 0.8333, 0.2363], ["C", 0.0, 0.3333, 0.2363], ["H", 0.1667, 0.6667, 0.2599], ["H", 0.3333, 0.0, 0.2599], ["H", 0.1667, 0.1667, 0.2599], ["H", 0.3333, 0.5, 0.2599], ["H", 0.5, 0.8333, 0.2599], ["H", 0.5, 0.3333, 0.2599], ["H", 0.6667, 0.6667, 0.2599], ["H", 0.8333, 0.0, 0.2599], ["H", 0.6667, 0.1667, 0.2599], ["H", 0.8333, 0.5, 0.2599], ["H", 0.0, 0.8333, 0.2599], ["H", 0.0, 0.3333, 0.2599], ["O", 0.4318, 0.3207, 0.6944], ["O", 0.6996, 0.7425, 0.8951], ["O", 0.3046, 0.6495, 0.6402], ["Sm", 0.837, 0.2652, 0.7979], ["Sm", 0.1156, 0.9328, 0.9345], ["O", 0.5585, 0.8139, 0.7539], ["O", 0.2575, 0.1509, 0.8146], ["O", 0.92, 0.4953, 0.7816], ["O", 0.9995, 0.5011, 0.9644], ["O", 0.6299, 0.0404, 0.7947], ["O", 0.2005, 0.1653, 0.9133], ["O", 0.851, 0.1878, 0.9659], ["O", 0.1336, 0.6421, 0.8523], ["Sm", 0.6609, 0.3295, 0.8626], ["O", 0.7751, 0.814, 0.6953], ["O", 0.183, 0.3512, 0.9649], ["O", 0.2371, 0.4004, 0.8522], ["O", 0.6613, 0.3105, 0.911], ["Sm", 0.2961, 0.3843, 0.8039], ["Sm", 0.9824, 0.7776, 0.6744], ["O", 0.0331, 0.1863, 0.6988], ["Sm", 0.8018, 0.0212, 0.6738], ["Zr", 0.0523, 0.2326, 0.7434], ["O", 0.8398, 0.1869, 0.6413], ["O", 0.092, 0.4366, 0.7285], ["Sm", 0.1923, 0.6427, 0.9334], ["O", 0.0074, 0.6869, 0.9113], ["O", 0.2256, 0.9682, 0.6932], ["Sm", 0.5233, 0.5822, 0.8638], ["Zr", 0.5444, 0.8082, 0.8007], ["Zr", 0.0821, 0.4398, 0.8649], ["Sm", 0.0081, 0.0016, 0.8055], ["Sm", 0.4437, 0.3042, 0.9334], ["Sm", 0.3457, 0.8327, 0.6717], ["O", 0.8444, 0.1819, 0.7487], ["O", 0.5799, 0.0001, 0.694], ["O", 0.5298, 0.5621, 0.8153], ["O", 0.0271, 0.0195, 0.7537], ["O", 0.6334, 0.329, 0.8085], ["O", 0.8858, 0.3173, 0.8475], ["O", 0.3308, 0.617, 0.7932], ["Sm", 0.9127, 0.5064, 0.7302], ["O", 0.6774, 0.8739, 0.9656], ["O", 0.4816, 0.9854, 0.9645], ["Sm", 0.2627, 0.1442, 0.8671], ["O", 0.4938, 0.0023, 0.6402], ["O", 0.68, 0.3062, 0.7196], ["O", 0.3894, 0.7058, 0.9011], ["Sm", 0.569, 0.6334, 0.6721], ["O", 0.1653, 0.824, 0.6404], ["Sm", 0.445, 0.0985, 0.8059], ["Sm", 0.5004, 0.3405, 0.7399], ["O", 0.4803, 0.4801, 0.6383], ["O", 0.9954, 0.9776, 0.8567], ["O", 0.2135, 0.9253, 0.8857], ["Sm", 0.3271, 0.6101, 0.743], ["O", 0.3124, 0.1316, 0.9645], ["O", 0.4669, 0.104, 0.8565], ["O", 0.1649, 0.3249, 0.6413], ["O", 0.6865, 0.3506, 0.6397], ["Sm", 0.7869, 0.8042, 0.7441], ["O", 0.999, 0.9949, 0.6443], ["O", 0.2865, 0.3627, 0.7526], ["O", 0.6484, 0.3184, 0.9651], ["O", 0.2147, 0.7416, 0.7509], ["O", 0.8016, 0.0885, 0.9056], ["O", 0.1749, 0.8131, 0.9648], ["Sm", 0.7498, 0.5788, 0.8023], ["O", 0.4667, 0.362, 0.8817], ["O", 0.9542, 0.7392, 0.7265], ["O", 0.0326, 0.5914, 0.6841], ["Sm", 0.6055, 0.0577, 0.7413], ["O", 0.3629, 0.8612, 0.8153], ["Sm", 0.1367, 0.4612, 0.6767], ["Sm", 0.3697, 0.8542, 0.8651], ["O", 0.0435, 0.2435, 0.7927], ["O", 0.0098, 0.7853, 0.8097], ["Sm", 0.5548, 0.7035, 0.9367], ["Sm", 0.9868, 0.7526, 0.8647], ["Sm", 0.664, 0.1276, 0.9381], ["O", 0.8081, 0.6607, 0.6417], ["O", 0.5062, 0.4982, 0.9625], ["Sm", 0.1456, 0.6767, 0.7989], ["O", 1.0, 0.0139, 0.9633], ["O", 0.8288, 0.6839, 0.9635], ["O", 0.5645, 0.8229, 0.8466], ["O", 0.7603, 0.8401, 0.7971], ["Sm", 0.5553, 0.2066, 0.6726], ["Sm", 0.1781, 0.9264, 0.7401], ["Sm", 0.0257, 0.2084, 0.9331], ["O", 0.6512, 0.8302, 0.6419], ["Sm", 0.2142, 0.1743, 0.6715], ["O", 0.3566, 0.6672, 0.9656], ["Sm", 0.778, 0.9453, 0.8708], ["Sm", 0.8303, 0.5134, 0.9379], ["O", 0.3692, 0.6303, 0.694], ["O", 0.6717, 0.5645, 0.7533], ["O", 0.4173, 0.1013, 0.7547], ["O", 0.7542, 0.5736, 0.8532], ["O", 0.0635, 0.4219, 0.9072], ["O", 0.3604, 0.1645, 0.6393]]}, "definitions": "The barrier for holes is the channel's valence edge less the insulator's, and that for electrons is the insulator's conduction edge less the channel's. By our own rule, the glass's valence edge passes over one filled level for every 20 anions, which in oxides usually puts it 0.2 to 0.7 eV under the highest, and with nitrogen can put it further. Its conduction edge passes over up to as many empty levels that are spread over fewer than ten atoms.", "notes_on_the_results": {"caveats": ["Half or more of this design's stacks partly crystallised, so its mean barriers aren't those of a wholly amorphous insulator."]}, "run_times": ["r²SCAN and HSE06 on the channel's crystal in our DFT code (8 atoms): 8 s on 16 vCPUs (Intel Xeon).", "melt, quench and vibrations of the glass with PET-MAD, 6 runs (97 atoms): 1,424 to 1,512 s each on 4 vCPUs (AMD EPYC).", "r²SCAN relaxation of the glass in our DFT code, 6 runs (97 atoms): 124 to 376 s each on 16 vCPUs (AMD EPYC, Intel Xeon).", "levels of the glass in our DFT code, once with HSE06 and twice with dielectric-dependent PBE0, 6 runs (97 atoms): 243 to 1,049 s each on 16 vCPUs (AMD EPYC, Intel Xeon).", "melt and quench of the insulator on the channel with PET-MAD, 10 runs (269 atoms): 1,135 to 3,112 s each on 16 vCPUs (AMD EPYC).", "r²SCAN relaxation of the stack in our DFT code, 10 runs (365 atoms): 235 to 446 s each on 16 vCPUs (AMD EPYC)."]}